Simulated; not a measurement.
{"formula": "K2NbCl6", "space_group": "P4/mnc", "property": "refractive index and optical absorption", "method": {"name": "r²SCAN+rVV10 by independent particles, moved to HSE06's gap, without excitons, local fields, phonons or spin–orbit coupling", "program": "dft", "known_error": "We have no test on magnets, and in our tests on 54 other crystals with direct gaps over 1.2 eV, it missed the refractive index measured below the gap by 3% on average."}, "notes": ["The onsets share the error of HSE06's gap. In our one test on a magnet of a 4d or 5d metal HSE06's gap was about 2 eV wider than the measured one, and in 44 magnetic insulators of 3d metals it missed by 0.7 eV on average.", "The remaining notes are on the crystal's structure and ground state.", "Without a U, the gap in r²SCAN+rVV10 of a compound with moments on an open d shell can be several times too narrow.", "r²SCAN+rVV10 can choose the wrong magnetic order, or give one to a crystal that really has none."], "caution": "Some of these results are doubtful; see the notes after them.", "structure": {"cell": {"a": 6.758, "c": 10.37}, "sites": [["K", "4d", 0, 0.5, 0.25], ["Nb", "2a", 0, 0, 0], ["Cl", "4e", 0, 0, 0.2363], ["Cl", "8h", 0.1974, 0.2962, 0]], "relaxed_in": "r²SCAN+rVV10", "starting_structure": "a calculated one from the Materials Project"}, "values": {"refractive_index_at_long_wavelengths": 1.89, "electronic_permittivity": 3.56, "refractive_index_at_589_nm": 1.68, "refractive_index_at_589_nm_by_polarisation": {"across c": 1.76, "along c": 1.49}, "birefringence_at_long_wavelengths": 0.015, "birefringence_at_589_nm": 0.299, "abbe_number": null, "onset_of_direct_absorption_at_1_per_μm_eV": 1.69, "onset_above_band_gap_eV": 0.29, "onset_of_direct_absorption_at_10_per_μm_eV": 1.77, "direct_absorption_at_589_nm_per_μm": 0.3, "efficiency_of_an_ideal_solar_cell_0.5_μm_thick_by_direct_absorption_percent": 11.6}, "ground_state": {"method": "r²SCAN+rVV10", "program": "dft", "energy_above_hull_meV_per_atom": 0, "magnetic_order": "ferromagnetic", "kind_of_order_is_decided_in_this_method": false}, "notes_on_the_results": {"notes": ["Every transition is moved up by 1.15 eV, which makes the least direct gap 1.40 eV, as in HSE06. That is also its band gap.", "The transition across r²SCAN+rVV10's least direct gap, at Γ, is forbidden or nearly so: its Kane energy 2|p|²/m is under 0.01 eV. The first transition at that point whose mean Kane energy is 1 eV or more lies 2.83 eV higher.", "The polarisations' onsets lie close together: their spread, from where one reaches 1 per μm to where all do, is 0.07 eV.", "Up to 8 eV, the mean ε₂, smoothed, has peaks of 2.1 at 1.8 eV, 3.5 at 5.0 eV and 4.2 at 7.7 eV.", "Light of 589 nm lies above the direct gap, so the index there is the real part of a complex one, which we haven't tested and which can change fast with the wavelength. The mean index rises by 0.5631 from 656 to 486 nm, for an Abbe number of 1.2, which doesn't count, since the crystal absorbs at or near those wavelengths.", "Sunlight (AM1.5G) offers 32.9 mA/cm² above the band gap of 1.40 eV, of which a film 500 nm thick on a mirror, with no reflection at its front, absorbs 11.7. With only the radiative loss of a perfect absorber with that gap, a film's efficiency would be 11.6%. That is as uncertain as the absorption near the edge.", "The shift exceeds the gap that it corrects, so the strength of the absorption near the edge is uncertain. Where that absorption is strong, the index is uncertain too, even at long wavelengths. In a magnet one shift for all transitions is crude, and those within an ion's own shell, which colour many such crystals, are missing. Its magnetic order, with its orbitals, has less symmetry than the given structure, and so adds to any difference between polarisations. Domains, or warmth, would average that part out.", "The order of its spins splits polarisations that the given structure makes alike, so the spread of the onsets is unsure, and the birefringence may owe something to that order.", "The remaining notes are on the crystal's structure and ground state.", "The magnetic order is undecided, since the lowest states are too close to rank with confidence.", "A distortion to a lower symmetry strains the crystal by up to 0.5% and shifts atoms by up to 0.01 Å, which is averaged out in the structure that is given."]}, "run_times": {"this_property": ["HSE06 single point with band energies (18 atoms, 18 k-points, bands at 6 k-points, spin-polarised): 81 s on 16 vCPUs (AMD EPYC).", "r²SCAN+rVV10 single point with independent-particle optics, 2 runs (18 atoms, 90 k-points, spin-polarised): 65 s (1 k-point for the optics, 33 empty bands) and 8.4 min (96 empty bands) on 16 vCPUs (AMD EPYC).", "Together these used 2.9 vCPU-hours."]}}